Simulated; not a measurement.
{"formula": "Ga5Al4", "space_group": "I4/mmm", "property": "plasma frequency and Fermi velocity", "method": {"name": "r²SCAN", "program": "The DFT code and BoltzTraP2 26.3.1", "known_error": "In our tests on 28 metals, its plasma frequencies missed the measured ones by 13% in the median and were mostly too high, most of all in the magnets Fe and FeSn, at 1.7 and 2.6 times the measured."}, "notes": ["BoltzTraP2 interpolated the bands from 7017 irreducible k-points. The sums over the Fermi surface are at 300 K, without spin–orbit coupling. The plasma frequency is Drude's, unscreened. All electrons are taken to have one mean free path λ, which isn't calculated. Correlations that make electrons heavier are left out."], "structure": {"cell": {"a": 8.746, "c": 3.931}, "sites": [["Ga", "2a", 0, 0, 0], ["Ga", "8i", 0.3282, 0, 0], ["Al", "8h", 0.3336, 0.3336, 0]], "relaxed_in": "r²SCAN", "starting_structure": "a calculated one from the Alexandria database"}, "values": {"plasma_frequency_eV": 10.89, "rms_fermi_velocity_1e5_m_per_s": 14.3, "resistivity_times_mean_free_path_1e-16_ohm_m2": 6.23, "lowest_plasma_frequency_eV": 10.85, "highest_plasma_frequency_eV": 10.91, "resistivity_times_mean_free_path_along_best_axis_1e-16_ohm_m2": 6.16, "resistivity_times_mean_free_path_along_worst_axis_1e-16_ohm_m2": 6.27}, "ground_state": {"method": "r²SCAN", "program": "dft", "energy_above_hull_meV_per_atom": 105, "magnetic_order": "none"}, "notes_on_the_results": {"notes": ["The plasma frequency is 10.91 eV in the ab plane and 10.85 along c, with a root mean square of 10.89. On their own k-mesh, these sums have 0.37 states per eV and atom at the Fermi level.", "The resistivity times λ is 6.27 × 10⁻¹⁶ Ω m² in the ab plane and 6.16 along c, with a harmonic mean of 6.23."]}, "run_times": {"this_property": ["r²SCAN single point with band energies (9 atoms, 320 k-points, bands at 78 k-points): 13 s on 4 vCPUs (AMD EPYC).", "r²SCAN single point with band energies, 13 runs (9 atoms, 320 k-points): from 7 s (bands at 150 k-points) to 28 s (bands at 2,339 k-points) on 16 vCPUs (AMD EPYC), summing to 3.1 min.", "BoltzTraP2, band interpolation and Boltzmann transport, 5 runs (9 atoms, 8 bands): from 17 s (78 irreducible k-points) to 69 s (2,418 irreducible k-points) on 4 vCPUs (AMD EPYC), summing to 2.4 min.", "BoltzTraP2, band interpolation and Boltzmann transport (9 atoms, 8 bands, 7,017 irreducible k-points): 4.3 min on 32 vCPUs (AMD EPYC).", "Together these used 3.3 vCPU-hours."]}}